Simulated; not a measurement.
{"formula": "NaBi2US6", "space_group": "R3", "property": "magnetic ground state among collinear orders", "method": {"name": "r²SCAN+rVV10", "program": "dft", "known_error": "On compounds of Ce, Yb and the actinides in our tests, it told rightly whether a magnet has a net moment or is an antiferromagnet in 29 of 41, and gave moments to 30 of 43 that have no magnetic order. Its competing phases and elements may have used any of our builds. Put on one zero, their energies agreed within 0.13 meV per atom in nine of ten, but about one magnetic run in fifty ended in another state."}, "notes": ["The moments are spins alone, and a site's is that within a sphere whose radius is about 0.4 of its atom's shortest bond.", "A label such as S1 counts that element's sites, in the structure's order.", "The values with spin–orbit coupling rest on a further run, with no atom moved and the spins started along c. All the others leave it out. A small change in an actinide's spin doesn't show that the coupling matters little.", "A partly filled 5f shell has several states in r²SCAN, and a calculation can end in one that is up to 0.1 eV per atom above the lowest, with another gap and another ranking of the magnetic orders.", "The moments on uranium are the spins alone, without the orbital moment, which opposes the spin and is usually as large or larger. The real moments on uranium, and their order, may be quite different, or they may vanish.", "r²SCAN puts the filled 5f levels of uranium too high and the empty ones too low, so the real gap may be much wider than r²SCAN's.", "The ground state's two gaps alone don't show whether spin–orbit coupling has inverted the bands.", "With spin–orbit coupling a gap in r²SCAN+rVV10 is usually too narrow, unless the bands are inverted, so it needn't be nearer the real one than the gap without."], "caution": "Some of these results are doubtful; see the notes after them.", "values": {"magnetic_order": "ferromagnetic", "kind_of_order_is_decided_in_this_method": false, "net_moment_μB_per_formula_unit": 1.0, "magnetisation_T": 0.045, "site_moments_μB": {"U": 1.2, "S1": -0.04, "S2": -0.05}, "with_spin_orbit": {"sizes_of_spin_moments_μB": {"U": 1.08}, "net_spin_moment_μB_per_formula_unit": 0.93}, "without_it_on_the_same_k_points": {"sizes_of_spin_moments_μB": {"U": 1.2}, "net_spin_moment_μB_per_formula_unit": 1.0}, "list_of_orders": [{"order": "parallel spins", "energy_meV_per_magnetic_atom": 0}, {"order": "spins opposed in 2/3 of the U–U pairs at 6.98 Å and 1/3 at 7.36 Å", "energy_meV_per_magnetic_atom": 0.5}, {"order": "spins opposed in none of the U–U pairs at 6.98 Å and all at 7.36 Å", "energy_meV_per_magnetic_atom": 0.6}, {"order": "spins opposed in 2/3 of the U–U pairs at 6.98 Å and 2/3 at 7.36 Å", "energy_meV_per_magnetic_atom": 0.6}]}, "structure": {"cell": {"a": 6.979, "c": 18.47}, "sites": [["Na", "3a", 0, 0, 0], ["Bi", "3a", 0, 0, 0.1995], ["Bi", "3a", 0, 0, 0.707], ["U", "3a", 0, 0, 0.5108], ["S", "9b", 0.0036, 0.6349, 0.7704], ["S", "9b", 0.0409, 0.3754, 0.2678]], "relaxed_in": "r²SCAN+rVV10", "starting_structure": "a calculated one from the Alexandria database"}, "ground_state": {"method": "r²SCAN+rVV10", "program": "dft", "energy_above_hull_meV_per_atom": 52}, "notes_on_the_results": {"notes": ["By their coarse meshes of k-points, the list's energies can be several meV off.", "The lowest orders that were compared lie within 1 meV per magnetic atom of each other, so in this method the crystal would order only below about 10 K, if at all, unless other pairs of spins couple more strongly.", "The magnetic order is undecided, since the lowest states are too close to rank with confidence. One of them has opposed spins and no net moment, and the values are for another.", "This is the lowest state found from five collinear starts. The list's distances and energies, per U, are from rougher runs with fewer k-points, on the structure relaxed from parallel spins. With the full k-points, and relaxed only where that promised a gain, the best other state lies 0.4 meV per U higher. The gap depends on the order: in r²SCAN+rVV10 and on the same k-points, another state, with opposed spins and no net moment, has a gap that is 0.06 eV wider. The list leaves out the state without moments, which lies at +643."]}}